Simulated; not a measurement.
{"material": "amorphous La₀.₆Zr₀.₄O₁.₇ on SiGe₃", "family": "amorphous insulators on silicon, germanium and other cubic channels", "design": {"channel": "SiGe3", "host": "La", "guest": "Zr", "share": 0.4, "nitrogen": 0}, "what": "one periodic stack of amorphous La₀.₆Zr₀.₄O₁.₇ and SiGe₃(001), with two interfaces", "formula": "La24Zr16Ge64O84Si24", "method": "A stack is periodic, with two abrupt interfaces on SiGe₃(001), and has no native oxide, interlayer, hydrogen or fixed charge. The insulator has just enough extra anions to take the electrons of the faces' cut bonds. The channel is an unstrained, ordered cell of eight atoms, and not a random alloy. The insulator was melted and quenched between the faces by the learned potential PET-MAD, with every mass set to 25 u, under restraints that keep the channel whole, its back bonds free of anions, the anions apart and the film unpolarised. Then r²SCAN relaxed it for up to about eight steps at one k-point, with the channel's inner planes held, and lined up the two sides by the potentials at their atoms. The insulator's edges are medians over 6 cells of the glass alone, which PET-MAD quenched and r²SCAN relaxed. They are from PBE0 with 1/ε∞ of exact exchange, in one snapshot of PET-MAD's zero-point and 300 K vibrations. The channel's edges are HSE06's at r²SCAN's lattice, with the valence edge raised as spin–orbit coupling raises r²SCAN's. The code is our DFT code, but for the channel's lattice and spin–orbit shift and the glass's ε∞, which are VASP's.", "check_against_measurements": {"summary": "This method failed its check, against internal photoemission from one group on 12 channels and photoemission from seven groups on silicon. Between channels, a change in the insulator's conduction edge over the channel's valence edge was 0.68 eV off (root mean square), where 0.5 was allowed and predicting no change gives 0.70. A change of insulator was 0.69 eV off for electrons, against 0.64, and 0.87 for holes, against 0.92. Without silica, both were about twice as far off as predicting no change. Against internal photoemission, the conduction edges of insulators other than silica lay 0.5 eV too low on silicon, on average, and 0.5 eV too high on germanium. Barriers for holes were 0.7 eV too high on average, and Al₂O₃'s and HfO₂'s on silicon 0.9 to 2.3 eV too high. Nine of the alloy channels weren't compared, SiGe among them. The channel's gap, which the barrier for electrons subtracts, is unchecked, as are the density, the permittivity and the bonds.", "properties": {}}, "caveats": ["The potential feels no long-range field, and it sets where the ions near the interface end up, and so the interface's dipole. Melting eight pairs again in r²SCAN moved their mean barriers by up to 0.7 eV, and the standard errors leave that out.", "A stack has a gap if r²SCAN gives it over 0.3 eV at its one k-point. The others are averaged in, and the mean is unsound if they are the majority.", "By our own rule, a cell is partly crystallised if its cations' strongest Bragg peak is over half a perfect crystal's. Glassy ones have 0.15 to 0.4 of it, and some lie between.", "The hybrid's gaps of these glasses can miss those of real films by about 2 eV either way. Silica's is 9.9 eV against a measured 8.9 (Afanas'ev and Stesmans, 2000)."], "this_stack": {"electron_barrier_ev": 2.678, "hole_barrier_ev": 2.052, "r2scan_gap_at_one_k_point_ev": 1.243}, "mean_of_all_stacks": {"electron_barrier_ev": 2.551, "hole_barrier_ev": 2.181, "percent_with_a_gap": 100.0}, "partly_crystallised": false, "strongest_bragg_peak_of_the_cations": 0.234, "mean_atom_of_the_channel_faces": {"bonds_to_insulator_anions": 2.062, "bonds_to_insulator_cations": 0.0, "bonds_along_the_face": 0.0, "share_with_under_four_bonds": 0.0}, "largest_force_left_ev_angstrom": 0.147, "quench_ps": 14.1, "structure_from_learned_potential": {"lattice_angstrom": [[11.229, 0.0, 0.0], [0.0, 11.229, 0.0], [0.0, 0.0, 31.69]], "sites_fractional": [["Ge", 0.9909, 0.9812, 0.4352], ["Ge", 0.2751, 0.2824, 0.446], ["Ge", 0.0178, 0.519, 0.4483], ["Ge", 0.2284, 0.7387, 0.4408], ["Ge", 0.5247, 0.0191, 0.4342], ["Ge", 0.7365, 0.2343, 0.4336], ["Ge", 0.501, 0.5049, 0.4452], ["Ge", 0.7711, 0.7665, 0.4406], ["Ge", 0.3692, 0.1307, 0.3979], ["Ge", 0.3753, 0.6288, 0.3994], ["Ge", 0.876, 0.1198, 0.393], ["Ge", 0.8808, 0.6212, 0.3991], ["Si", 0.1264, 0.3819, 0.402], ["Si", 0.1262, 0.8703, 0.3934], ["Si", 0.627, 0.3855, 0.3976], ["Si", 0.6337, 0.8736, 0.3952], ["Si", 0.2495, 0.0001, 0.3545], ["Si", 0.2499, 0.5, 0.3562], ["Si", 0.7498, 0.9973, 0.352], ["Si", 0.7526, 0.5019, 0.3551], ["Ge", 0.0056, 0.256, 0.3558], ["Ge", 0.999, 0.7475, 0.3529], ["Ge", 0.5014, 0.2566, 0.3548], ["Ge", 0.5008, 0.7519, 0.3548], ["Ge", 0.1264, 0.1236, 0.3101], ["Ge", 0.3736, 0.3764, 0.3101], ["Ge", 0.1264, 0.6236, 0.3101], ["Ge", 0.3736, 0.8764, 0.3101], ["Ge", 0.6264, 0.1236, 0.3101], ["Ge", 0.8736, 0.3764, 0.3101], ["Ge", 0.6264, 0.6236, 0.3101], ["Ge", 0.8736, 0.8764, 0.3101], ["Ge", 0.0014, 0.9986, 0.2648], ["Ge", 0.2486, 0.2514, 0.2648], ["Ge", 0.0014, 0.4986, 0.2648], ["Ge", 0.2486, 0.7514, 0.2648], ["Ge", 0.5014, 0.9986, 0.2648], ["Ge", 0.7486, 0.2514, 0.2648], ["Ge", 0.5014, 0.4986, 0.2648], ["Ge", 0.7486, 0.7514, 0.2648], ["Ge", 0.3736, 0.1236, 0.2205], ["Ge", 0.3736, 0.6236, 0.2205], ["Ge", 0.8736, 0.1236, 0.2205], ["Ge", 0.8736, 0.6236, 0.2205], ["Si", 0.1264, 0.3764, 0.2205], ["Si", 0.1264, 0.8764, 0.2205], ["Si", 0.6264, 0.3764, 0.2205], ["Si", 0.6264, 0.8764, 0.2205], ["Si", 0.2486, 0.9986, 0.1772], ["Si", 0.2486, 0.4986, 0.1772], ["Si", 0.7486, 0.9986, 0.1772], ["Si", 0.7486, 0.4986, 0.1772], ["Ge", 0.0014, 0.2514, 0.1772], ["Ge", 0.0014, 0.7514, 0.1772], ["Ge", 0.5014, 0.2514, 0.1772], ["Ge", 0.5014, 0.7514, 0.1772], ["Ge", 0.1264, 0.1236, 0.1329], ["Ge", 0.3736, 0.3764, 0.1329], ["Ge", 0.1264, 0.6236, 0.1329], ["Ge", 0.3736, 0.8764, 0.1329], ["Ge", 0.6264, 0.1236, 0.1329], ["Ge", 0.8736, 0.3764, 0.1329], ["Ge", 0.6264, 0.6236, 0.1329], ["Ge", 0.8736, 0.8764, 0.1329], ["Ge", 0.0025, 0.9965, 0.0875], ["Ge", 0.2514, 0.2484, 0.0878], ["Ge", 0.0012, 0.4992, 0.0852], ["Ge", 0.2449, 0.7517, 0.0884], ["Ge", 0.5085, 0.9979, 0.0838], ["Ge", 0.7496, 0.2489, 0.0853], ["Ge", 0.504, 0.499, 0.0878], ["Ge", 0.752, 0.7479, 0.085], ["Ge", 0.3724, 0.1232, 0.0414], ["Ge", 0.3655, 0.618, 0.0466], ["Ge", 0.8676, 0.1059, 0.0414], ["Ge", 0.8756, 0.622, 0.0381], ["Si", 0.1283, 0.3702, 0.0437], ["Si", 0.1318, 0.88, 0.0427], ["Si", 0.6321, 0.3844, 0.0418], ["Si", 0.636, 0.8692, 0.037], ["Si", 0.2543, 0.9943, 0.997], ["Si", 0.2702, 0.4729, 0.0025], ["Si", 0.7827, 0.9607, 0.9903], ["Si", 0.7409, 0.5101, 0.9936], ["Ge", 0.0203, 0.2175, 0.0034], ["Ge", 0.004, 0.7641, 0.9964], ["Ge", 0.4851, 0.2744, 0.001], ["Ge", 0.4609, 0.7715, 0.0039], ["O", 0.2675, 0.8118, 0.4876], ["Zr", 0.8897, 0.6182, 0.5422], ["O", 0.6455, 0.5977, 0.9708], ["O", 0.387, 0.3623, 0.7279], ["O", 0.3852, 0.5506, 0.8972], ["O", 0.2356, 0.9766, 0.9449], ["La", 0.9924, 0.8587, 0.8926], ["O", 0.469, 0.116, 0.7652], ["O", 0.8361, 0.8285, 0.8519], ["O", 0.0725, 0.7291, 0.946], ["La", 0.3715, 0.9659, 0.7227], ["La", 0.8964, 0.9465, 0.5339], ["O", 0.7312, 0.0307, 0.9504], ["O", 0.8926, 0.6184, 0.7927], ["O", 0.171, 0.5761, 0.769], ["La", 0.748, 0.2357, 0.9338], ["La", 0.7386, 0.4428, 0.8328], ["O", 0.1349, 0.6224, 0.4612], ["La", 0.5809, 0.8026, 0.8121], ["O", 0.6796, 0.234, 0.5431], ["Zr", 0.3739, 0.4219, 0.5289], ["O", 0.3648, 0.6675, 0.6979], ["O", 0.3875, 0.7185, 0.794], ["O", 0.2229, 0.9301, 0.5661], ["O", 0.4066, 0.1475, 0.6795], ["O", 0.955, 0.4881, 0.4979], ["O", 0.1863, 0.3102, 0.9091], ["O", 0.3169, 0.1178, 0.8856], ["O", 0.2267, 0.2125, 0.7998], ["O", 0.7519, 0.2471, 0.8654], ["La", 0.1687, 0.7247, 0.5508], ["O", 0.0008, 0.9578, 0.7846], ["O", 0.27, 0.2581, 0.5014], ["O", 0.0424, 0.382, 0.8034], ["O", 0.6366, 0.5982, 0.7902], ["O", 0.1753, 0.0033, 0.6763], ["O", 0.2659, 0.8023, 0.8755], ["Zr", 0.0553, 0.9852, 0.7225], ["O", 0.054, 0.162, 0.7347], ["La", 0.8479, 0.2352, 0.7146], ["La", 0.0291, 0.1194, 0.6219], ["O", 0.6264, 0.1325, 0.4588], ["O", 0.5074, 0.5354, 0.5004], ["O", 0.9615, 0.9276, 0.5988], ["La", 0.4051, 0.3361, 0.8967], ["O", 0.5661, 0.7607, 0.8836], ["Zr", 0.5833, 0.0925, 0.5273], ["O", 0.811, 0.4556, 0.5681], ["O", 0.8444, 0.7828, 0.7293], ["O", 0.2613, 0.5378, 0.5424], ["La", 0.0197, 0.1636, 0.8153], ["La", 0.7882, 0.5734, 0.7285], ["O", 0.4185, 0.7238, 0.9501], ["La", 0.6622, 0.1334, 0.8093], ["Zr", 0.158, 0.138, 0.9204], ["Zr", 0.2338, 0.7974, 0.8051], ["O", 0.4321, 0.0971, 0.5564], ["O", 0.1778, 0.8231, 0.7404], ["La", 0.0262, 0.4443, 0.9269], ["O", 0.9798, 0.2368, 0.948], ["La", 0.4233, 0.9297, 0.9074], ["O", 0.4182, 0.8823, 0.6552], ["O", 0.3741, 0.3862, 0.9819], ["La", 0.333, 0.0377, 0.6196], ["Zr", 0.038, 0.5511, 0.8221], ["O", 0.384, 0.91, 0.9951], ["La", 0.165, 0.3528, 0.7459], ["Zr", 0.2503, 0.6582, 0.9144], ["Zr", 0.7197, 0.9289, 0.7173], ["Zr", 0.5487, 0.6153, 0.9157], ["La", 0.4655, 0.5465, 0.7529], ["O", 0.2156, 0.22, 0.6166], ["O", 0.9225, 0.2724, 0.6448], ["O", 0.82, 0.4302, 0.9617], ["O", 0.5432, 0.6677, 0.6093], ["O", 0.1894, 0.4729, 0.6823], ["O", 0.8154, 0.5712, 0.6539], ["O", 0.5536, 0.849, 0.73], ["O", 0.9367, 0.4258, 0.7163], ["O", 0.5358, 0.2406, 0.9487], ["O", 0.6879, 0.8375, 0.6615], ["La", 0.9965, 0.47, 0.6453], ["O", 0.044, 0.0579, 0.8822], ["O", 0.6766, 0.953, 0.5427], ["O", 0.0609, 0.7538, 0.8262], ["O", 0.5689, 0.3346, 0.6647], ["O", 0.1437, 0.5671, 0.8769], ["O", 0.7767, 0.7288, 0.573], ["O", 0.9174, 0.4902, 0.8681], ["O", 0.593, 0.5878, 0.6956], ["O", 0.7357, 0.9271, 0.7827], ["O", 0.9359, 0.1679, 0.5544], ["O", 0.1422, 0.1189, 0.9879], ["Zr", 0.5276, 0.7448, 0.668], ["O", 0.3961, 0.385, 0.456], ["La", 0.5972, 0.7575, 0.5453], ["O", 0.9016, 0.9969, 0.6908], ["Zr", 0.531, 0.2428, 0.7189], ["O", 0.7281, 0.7064, 0.4893], ["O", 0.0571, 0.0234, 0.4829], ["O", 0.8653, 0.8927, 0.4546], ["O", 0.2023, 0.5372, 0.9637], ["O", 0.6493, 0.3342, 0.7576], ["La", 0.2659, 0.0247, 0.5079], ["La", 0.6456, 0.4809, 0.6225], ["La", 0.8854, 0.778, 0.6415], ["O", 0.6704, 0.104, 0.7153], ["O", 0.2879, 0.9624, 0.7974], ["O", 0.0546, 0.6828, 0.6723], ["O", 0.4491, 0.3977, 0.5833], ["O", 0.4831, 0.2555, 0.8376], ["O", 0.8263, 0.2943, 0.4725], ["La", 0.3469, 0.3475, 0.6474], ["O", 0.8924, 0.8718, 0.9731], ["O", 0.8444, 0.1869, 0.7853], ["Zr", 0.8396, 0.3032, 0.5353], ["O", 0.9881, 0.7573, 0.5199], ["Zr", 0.367, 0.1228, 0.8203], ["Zr", 0.1893, 0.6524, 0.7099], ["Zr", 0.8964, 0.8113, 0.7936], ["O", 0.0114, 0.6148, 0.5866], ["O", 0.6111, 0.4693, 0.8878], ["O", 0.507, 0.9899, 0.8437], ["O", 0.4757, 0.9766, 0.4849]]}, "structure_after_r2scan": {"lattice_angstrom": [[11.229, 0.0, 0.0], [0.0, 11.229, 0.0], [0.0, 0.0, 31.69]], "sites_fractional": [["Ge", 0.9837, 0.9792, 0.4365], ["Ge", 0.2726, 0.2805, 0.4459], ["Ge", 0.0178, 0.5227, 0.4456], ["Ge", 0.2271, 0.7406, 0.4429], ["Ge", 0.5191, 0.0189, 0.4336], ["Ge", 0.7327, 0.2305, 0.4376], ["Ge", 0.4955, 0.5024, 0.4458], ["Ge", 0.7664, 0.7639, 0.4401], ["Ge", 0.3682, 0.1316, 0.3974], ["Ge", 0.3749, 0.6321, 0.4008], ["Ge", 0.873, 0.1219, 0.3949], ["Ge", 0.8793, 0.6241, 0.3981], ["Si", 0.1264, 0.3818, 0.402], ["Si", 0.1242, 0.8722, 0.3952], ["Si", 0.6292, 0.385, 0.4004], ["Si", 0.6313, 0.8747, 0.3956], ["Si", 0.2481, 0.9995, 0.3543], ["Si", 0.2509, 0.5011, 0.3563], ["Si", 0.7501, 0.998, 0.3523], ["Si", 0.7518, 0.5011, 0.3551], ["Ge", 0.0048, 0.2551, 0.3557], ["Ge", 0.0003, 0.7493, 0.3525], ["Ge", 0.5028, 0.2585, 0.3552], ["Ge", 0.5005, 0.752, 0.3544], ["Ge", 0.1264, 0.1236, 0.3101], ["Ge", 0.3736, 0.3764, 0.3101], ["Ge", 0.1264, 0.6236, 0.3101], ["Ge", 0.3736, 0.8764, 0.3101], ["Ge", 0.6264, 0.1236, 0.3101], ["Ge", 0.8736, 0.3764, 0.3101], ["Ge", 0.6264, 0.6236, 0.3101], ["Ge", 0.8736, 0.8764, 0.3101], ["Ge", 0.0014, 0.9986, 0.2648], ["Ge", 0.2486, 0.2514, 0.2648], ["Ge", 0.0014, 0.4986, 0.2648], ["Ge", 0.2486, 0.7514, 0.2648], ["Ge", 0.5014, 0.9986, 0.2648], ["Ge", 0.7486, 0.2514, 0.2648], ["Ge", 0.5014, 0.4986, 0.2648], ["Ge", 0.7486, 0.7514, 0.2648], ["Ge", 0.3736, 0.1236, 0.2205], ["Ge", 0.3736, 0.6236, 0.2205], ["Ge", 0.8736, 0.1236, 0.2205], ["Ge", 0.8736, 0.6236, 0.2205], ["Si", 0.1264, 0.3764, 0.2205], ["Si", 0.1264, 0.8764, 0.2205], ["Si", 0.6264, 0.3764, 0.2205], ["Si", 0.6264, 0.8764, 0.2205], ["Si", 0.2486, 0.9986, 0.1772], ["Si", 0.2486, 0.4986, 0.1772], ["Si", 0.7486, 0.9986, 0.1772], ["Si", 0.7486, 0.4986, 0.1772], ["Ge", 0.0014, 0.2514, 0.1772], ["Ge", 0.0014, 0.7514, 0.1772], ["Ge", 0.5014, 0.2514, 0.1772], ["Ge", 0.5014, 0.7514, 0.1772], ["Ge", 0.1264, 0.1236, 0.1329], ["Ge", 0.3736, 0.3764, 0.1329], ["Ge", 0.1264, 0.6236, 0.1329], ["Ge", 0.3736, 0.8764, 0.1329], ["Ge", 0.6264, 0.1236, 0.1329], ["Ge", 0.8736, 0.3764, 0.1329], ["Ge", 0.6264, 0.6236, 0.1329], ["Ge", 0.8736, 0.8764, 0.1329], ["Ge", 0.0012, 0.9968, 0.0886], ["Ge", 0.2502, 0.2486, 0.0887], ["Ge", 0.9994, 0.5001, 0.0864], ["Ge", 0.2446, 0.7512, 0.0891], ["Ge", 0.5061, 0.9985, 0.085], ["Ge", 0.7492, 0.2491, 0.0867], ["Ge", 0.503, 0.4989, 0.0891], ["Ge", 0.7499, 0.749, 0.0861], ["Ge", 0.3695, 0.1221, 0.0427], ["Ge", 0.3643, 0.6157, 0.0479], ["Ge", 0.865, 0.1071, 0.0434], ["Ge", 0.8718, 0.6219, 0.0399], ["Si", 0.1241, 0.3692, 0.0453], ["Si", 0.1272, 0.8777, 0.0443], ["Si", 0.6297, 0.3823, 0.0441], ["Si", 0.6302, 0.8688, 0.0388], ["Si", 0.2507, 0.9906, 0.9999], ["Si", 0.2663, 0.4719, 0.005], ["Si", 0.7758, 0.9642, 0.9941], ["Si", 0.7371, 0.5078, 0.9969], ["Ge", 0.0179, 0.215, 0.0054], ["Ge", 0.9948, 0.7655, 0.9989], ["Ge", 0.4818, 0.2739, 0.0041], ["Ge", 0.4571, 0.7681, 0.0056], ["O", 0.2605, 0.8084, 0.4913], ["Zr", 0.883, 0.5987, 0.5419], ["O", 0.6416, 0.5952, 0.974], ["O", 0.3764, 0.3507, 0.7297], ["O", 0.3819, 0.5423, 0.9001], ["O", 0.2321, 0.9727, 0.9485], ["La", 0.9946, 0.8491, 0.892], ["O", 0.458, 0.1083, 0.7668], ["O", 0.8334, 0.8162, 0.8547], ["O", 0.056, 0.7223, 0.949], ["La", 0.3612, 0.9544, 0.7243], ["La", 0.88, 0.9292, 0.535], ["O", 0.721, 0.0351, 0.9553], ["O", 0.8807, 0.6019, 0.7953], ["O", 0.1592, 0.5618, 0.7698], ["La", 0.7405, 0.2368, 0.9334], ["La", 0.729, 0.4316, 0.8328], ["O", 0.1362, 0.6206, 0.4608], ["La", 0.569, 0.7891, 0.8129], ["O", 0.6599, 0.2106, 0.5515], ["Zr", 0.363, 0.4218, 0.5293], ["O", 0.3543, 0.6598, 0.699], ["O", 0.3758, 0.7038, 0.7969], ["O", 0.2007, 0.9333, 0.5686], ["O", 0.3967, 0.1384, 0.6812], ["O", 0.9493, 0.4898, 0.4934], ["O", 0.1858, 0.3059, 0.9151], ["O", 0.3117, 0.1117, 0.888], ["O", 0.2162, 0.2031, 0.8027], ["O", 0.7411, 0.2345, 0.8661], ["La", 0.1524, 0.7245, 0.5541], ["O", 0.9918, 0.9416, 0.7867], ["O", 0.2603, 0.256, 0.5012], ["O", 0.0351, 0.3687, 0.8061], ["O", 0.6246, 0.5865, 0.7931], ["O", 0.1652, 0.9881, 0.6783], ["O", 0.2533, 0.7956, 0.8785], ["Zr", 0.0451, 0.9684, 0.724], ["O", 0.0452, 0.145, 0.7367], ["La", 0.8404, 0.2172, 0.7146], ["La", 0.0197, 0.0938, 0.6234], ["O", 0.6197, 0.1279, 0.4606], ["O", 0.5006, 0.5374, 0.5011], ["O", 0.95, 0.9019, 0.5994], ["La", 0.4006, 0.3264, 0.8983], ["O", 0.5609, 0.7506, 0.8853], ["Zr", 0.5677, 0.0741, 0.5281], ["O", 0.8108, 0.4347, 0.5703], ["O", 0.8306, 0.7668, 0.7319], ["O", 0.2563, 0.542, 0.5442], ["La", 0.0098, 0.1503, 0.8162], ["La", 0.7797, 0.5541, 0.7295], ["O", 0.4154, 0.7196, 0.9525], ["La", 0.6523, 0.1202, 0.809], ["Zr", 0.1544, 0.1328, 0.9228], ["Zr", 0.2238, 0.7864, 0.8059], ["O", 0.4175, 0.0785, 0.5573], ["O", 0.1699, 0.8109, 0.7425], ["La", 0.0202, 0.4401, 0.929], ["O", 0.9749, 0.233, 0.951], ["La", 0.4172, 0.9218, 0.9075], ["O", 0.4088, 0.8751, 0.657], ["O", 0.3719, 0.386, 0.9862], ["La", 0.3221, 0.0296, 0.6218], ["Zr", 0.0292, 0.5374, 0.8236], ["O", 0.3805, 0.9068, 0.0002], ["La", 0.154, 0.34, 0.7471], ["Zr", 0.2464, 0.6484, 0.9154], ["Zr", 0.7085, 0.9142, 0.719], ["Zr", 0.546, 0.6068, 0.9179], ["La", 0.4574, 0.5347, 0.7526], ["O", 0.2012, 0.2096, 0.6207], ["O", 0.9117, 0.2534, 0.6439], ["O", 0.8173, 0.4261, 0.9661], ["O", 0.5267, 0.6573, 0.6101], ["O", 0.1805, 0.4625, 0.6827], ["O", 0.8068, 0.5505, 0.6557], ["O", 0.5421, 0.8383, 0.7322], ["O", 0.9307, 0.4074, 0.7173], ["O", 0.5292, 0.2371, 0.9523], ["O", 0.6775, 0.8242, 0.6635], ["La", 0.9875, 0.4497, 0.6456], ["O", 0.0386, 0.0537, 0.8853], ["O", 0.6583, 0.9324, 0.5423], ["O", 0.0523, 0.7388, 0.827], ["O", 0.5575, 0.3273, 0.6655], ["O", 0.1366, 0.5598, 0.8788], ["O", 0.7591, 0.6943, 0.5736], ["O", 0.9103, 0.476, 0.8705], ["O", 0.5841, 0.5793, 0.6959], ["O", 0.7265, 0.9129, 0.785], ["O", 0.9209, 0.1347, 0.5578], ["O", 0.1422, 0.1189, 0.9914], ["Zr", 0.515, 0.7346, 0.6685], ["O", 0.3929, 0.3824, 0.4577], ["La", 0.5827, 0.7318, 0.5433], ["O", 0.8911, 0.9826, 0.6926], ["Zr", 0.5212, 0.2337, 0.7194], ["O", 0.7223, 0.6999, 0.4877], ["O", 0.0458, 0.0179, 0.485], ["O", 0.8581, 0.89, 0.455], ["O", 0.1972, 0.5374, 0.9669], ["O", 0.639, 0.3304, 0.7573], ["La", 0.2517, 0.0224, 0.5095], ["La", 0.6356, 0.473, 0.6225], ["La", 0.8719, 0.7568, 0.642], ["O", 0.6599, 0.091, 0.7192], ["O", 0.2798, 0.9518, 0.8006], ["O", 0.041, 0.6711, 0.6753], ["O", 0.4371, 0.3915, 0.583], ["O", 0.4742, 0.2474, 0.8394], ["O", 0.8113, 0.2751, 0.4817], ["La", 0.3358, 0.3388, 0.6486], ["O", 0.8847, 0.8752, 0.9781], ["O", 0.8343, 0.1815, 0.7866], ["Zr", 0.8201, 0.2724, 0.5439], ["O", 0.9755, 0.7436, 0.521], ["Zr", 0.3573, 0.1146, 0.8214], ["Zr", 0.1786, 0.6382, 0.7108], ["Zr", 0.8854, 0.7963, 0.7954], ["O", 0.0009, 0.6015, 0.5878], ["O", 0.6104, 0.4582, 0.8922], ["O", 0.5002, 0.9811, 0.8458], ["O", 0.4595, 0.9762, 0.4827]]}, "definitions": "The barrier for holes is the channel's valence edge less the insulator's, and that for electrons is the insulator's conduction edge less the channel's. By our own rule, the glass's valence edge passes over one filled level for every 20 anions, which in oxides usually puts it 0.2 to 0.7 eV under the highest, and with nitrogen can put it further. Its conduction edge passes over up to as many empty levels that are spread over fewer than ten atoms.", "run_times": ["r²SCAN and HSE06 on the channel's crystal in our DFT code (8 atoms): 227 s on 16 vCPUs (AMD EPYC).", "melt, quench and vibrations of the glass with PET-MAD, 6 runs (100 atoms): 2,197 to 2,716 s each on 4 vCPUs (AMD EPYC).", "r²SCAN relaxation of the glass in our DFT code, 6 runs (100 atoms): 167 to 1,066 s each on 16 vCPUs (AMD EPYC, Intel Xeon).", "levels of the glass in our DFT code, once with HSE06 and twice with dielectric-dependent PBE0, 6 runs (100 atoms): 274 to 711 s each on 16 vCPUs (AMD EPYC, Intel Xeon).", "melt and quench of the insulator on the channel with PET-MAD, 10 runs (212 atoms): 461 to 1,265 s each on 16 vCPUs (AMD EPYC, Intel Xeon).", "r²SCAN relaxation of the stack in our DFT code, 10 runs (212 atoms): 205 to 737 s each on 16 vCPUs (AMD EPYC, Intel Xeon)."]}